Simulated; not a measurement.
{"material": "amorphous SiO₂/largely crystalline HfO₂ with an oxide layer of 75% Sm and 25% Rb", "family": "dipole layers between amorphous silica and largely crystalline hafnia", "design": {"dopant": "Rb", "codopant": "Sm", "share": 75}, "added_cations_1e14_per_cm2": {"Rb": 1.81, "Sm": 5.44}, "method": "Learned potentials made this structure. NEP89 quenched the two films, and PET-MAD relaxed them, and then, with every mass set to 25 u, melted the middle of the stack at 5000 K, held it at 3200 K for 4.5 ps, cooled it to 1400 K in 9 ps and then to 100 K, and relaxed it. r²SCAN in our DFT code at 500 eV (PAW, Γ point, dipole correction) then relaxed it for up to 12 steps, towards 0.12 eV/Å. Atoms tagged 0 stayed where the potentials put them, and those tagged 2 moved as one body. The undoped stacks' and crystalline oxides' values were calculated beforehand in our DFT code, with the same PAW files. A threshold shift is the vacuum step of a blank, which is the same stack with a layer of HfO₂, less this stack's. The learned potential is poor for open 4f shells, so it melted Y in place of Sm, and only the DFT relaxation tells the two apart. There Sm is trivalent, with its 4f electrons held in the core, so their levels are left out of the gap.", "check_against_measurements": "This method missed its check: for six elements, differences between mean shifts were 0.32 V off, where 0.25 was allowed and predicting no change gives 0.44. That supports a large change's direction, and not its size. The other quantities are unchecked. No measured shift was compared for Rb. No measured shift was compared for Sm.", "limits": "There is no silicon channel, gate metal or fixed charge, and the layer was put at the interface by hand. The potentials have no explicit long-range electrostatics. PET-MAD's energies favour large dipoles more than r²SCAN's do, so it probably exaggerates differences between layers. The slab's free faces can set its gap. The melt's height is fixed by an assumed volume for each oxide, which the added thickness mostly repeats.", "note": "This is one small glass. Its step scatters from glass to glass by 0.6 to 1.2 V, depending on the layer, so only the mean of many is a prediction. A state's shares are as our DFT code divides it among the atoms, and another division would give other shares.", "caution": "Some of these results are doubtful; see the notes after them.", "zero_of_the_shifts": "The blank only adds HfO₂ to HfO₂, which should shift nothing, yet its vacuum step lies 0.26 ± 0.05 V from that of the stack with no layer, for an unknown cause. So the zero of these shifts is unsure by about that much, and those from the blank were mostly more negative than the measured ones.", "threshold_shift_of_all_cells_V": {"mean": -0.799, "standard_error": 0.088, "cells": 126, "mean_from_the_stack_with_no_layer": -0.53}, "r2SCAN": {"vacuum_step_hafnia_less_silica_eV": -1.85, "slab_gap_eV": 3.522, "highest_filled_state_shares": {"O": 0.94, "Si": 0.0, "Hf": 0.01, "Sm": 0.04, "Rb": 0.0}, "lowest_empty_state_shares": {"O": 0.39, "Si": 0.0, "Hf": 0.61, "Sm": 0.0, "Rb": 0.0}, "threshold_shift_V": 0.435, "largest_force_left_eV_per_angstrom": 0.108, "dopants": {"Rb": {"effective_coordination_number": 6.99, "oxygen_bond_angstrom": 3.051, "share_of_its_oxygens_on_Si": 0.62, "share_of_its_oxygens_on_Hf": 0.38}, "Sm": {"effective_coordination_number": 5.42, "oxygen_bond_angstrom": 2.329, "share_of_its_oxygens_on_Si": 0.43, "share_of_its_oxygens_on_Hf": 0.57}}, "Si_O_Si_bridges": 43, "oxygens_on_one_Si": 10, "O_O_bonds": 0}, "structure_from_the_learned_potentials": {"cell_angstrom": [10.5, 10.5, 29.0], "elements": "O O O O O Si Si O Si Si Si O Si Si O O O Si O Si Si O O Si Si Si O O O O O Si O O O O O O O O Si O O O Si O O O O O O O O Si O O O Si Si O Si Si Si O Si O Si O O O O O Hf O O O Hf O Hf O O O O O O O Hf O O O Hf Hf O O O O Hf O O O O O O Hf Hf O Hf O Hf O O Hf O O Hf Hf O O Hf O Hf O Hf O Hf O Hf O O Hf O Hf O O Hf O O O O O O O Hf Hf Sm Sm O Rb Sm O O Sm O O O O O Rb O Sm O Sm", "tags": "101011000000111100101101001100010011001110100001010111001011010010110110211222221212112212212221212111111112222111222112211211122212121221211211111111111111111111", "positions_angstrom": [[10.206, 7.491, 10.715], [6.463, 9.793, 5.041], [8.098, 0.665, 14.405], [7.145, 3.904, 5.422], [6.121, 4.861, 12.127], [9.386, 0.784, 8.835], [5.062, 9.721, 5.879], [4.737, 3.018, 5.965], [2.286, 0.317, 5.959], [1.471, 7.931, 7.228], [6.609, 5.971, 8.314], [3.157, 4.156, 7.695], [5.56, 3.323, 12.079], [9.9, 5.947, 11.23], [1.29, 8.171, 8.799], [5.311, 2.728, 10.602], [5.326, 6.929, 7.94], [5.747, 4.28, 6.157], [6.373, 7.568, 11.868], [3.699, 2.698, 7.155], [0.529, 8.76, 10.082], [6.546, 10.187, 12.264], [3.79, 0.089, 5.323], [6.767, 0.802, 13.462], [8.681, 3.822, 5.99], [6.807, 9.943, 8.308], [10.037, 10.013, 9.65], [4.32, 8.96, 11.352], [4.597, 8.189, 5.769], [6.177, 4.528, 7.708], [0.676, 4.201, 8.334], [3.982, 2.118, 9.881], [8.748, 3.639, 7.61], [8.982, 10.395, 5.102], [0.564, 5.405, 12.194], [6.833, 5.933, 9.885], [1.889, 9.407, 6.67], [8.011, 6.479, 7.593], [9.745, 2.221, 9.538], [7.746, 0.691, 8.806], [2.187, 4.37, 8.984], [4.516, 2.015, 8.374], [6.603, 2.33, 12.85], [9.978, 0.842, 7.318], [9.97, 1.032, 5.702], [5.452, 10.163, 7.418], [8.366, 7.775, 5.279], [2.668, 3.118, 10.024], [2.732, 6.909, 6.975], [1.675, 9.323, 11.1], [0.962, 0.732, 5.095], [1.064, 3.996, 18.173], [3.489, 0.656, 10.299], [3.876, 5.362, 15.361], [9.45, 2.54, 5.343], [2.49, 1.681, 6.832], [8.47, 6.043, 12.043], [7.912, 9.303, 5.62], [5.938, 9.024, 11.258], [6.435, 9.186, 9.715], [9.066, 6.73, 6.334], [6.964, 6.104, 11.474], [4.341, 6.862, 6.63], [4.889, 5.607, 5.725], [3.096, 10.068, 11.441], [9.337, 5.275, 5.652], [9.742, 3.734, 8.907], [3.157, 0.251, 12.857], [0.046, 7.358, 6.664], [2.442, 5.612, 9.947], [9.474, 4.86, 10.051], [7.828, 9.237, 7.254], [9.4, 9.378, 22.419], [0.047, 5.777, 16.122], [1.329, 9.402, 19.966], [0.012, 0.628, 22.14], [6.731, 7.627, 23.51], [5.58, 2.377, 23.949], [4.14, 2.376, 22.43], [2.772, 9.369, 23.892], [9.113, 9.442, 20.256], [0.328, 5.878, 23.955], [3.862, 2.421, 20.311], [5.58, 5.881, 23.949], [3.671, 7.766, 18.191], [9.118, 2.308, 20.256], [6.732, 4.128, 23.515], [2.77, 5.872, 23.903], [3.846, 9.335, 20.307], [0.013, 4.126, 22.143], [9.397, 2.378, 22.422], [2.377, 7.605, 19.818], [2.734, 0.626, 21.944], [5.26, 4.126, 22.133], [2.771, 2.368, 23.908], [3.821, 5.888, 20.156], [9.398, 5.878, 22.418], [6.263, 2.114, 17.002], [0.328, 2.375, 23.959], [3.684, 4.025, 18.24], [6.156, 9.603, 16.939], [1.054, 7.702, 18.156], [5.276, 5.8, 16.107], [5.035, 2.553, 18.563], [2.385, 4.131, 19.829], [10.184, 9.21, 16.405], [4.693, 5.899, 18.121], [5.261, 7.624, 22.124], [4.143, 5.874, 22.429], [2.738, 7.614, 21.944], [8.019, 2.381, 23.887], [7.722, 7.749, 19.821], [4.073, 3.355, 12.71], [1.344, 2.314, 19.983], [1.48, 7.623, 23.529], [1.478, 4.123, 23.535], [7.988, 4.128, 21.93], [2.799, 5.935, 16.478], [10.336, 2.381, 18.434], [7.988, 0.632, 21.93], [6.728, 0.628, 23.513], [8.63, 5.868, 20.215], [10.312, 9.319, 18.4], [8.019, 9.378, 23.88], [2.469, 0.61, 19.783], [8.919, 7.744, 18.312], [7.829, 0.626, 19.885], [2.735, 4.115, 21.951], [0.329, 9.375, 23.956], [4.145, 9.374, 22.421], [6.105, 4.5, 18.786], [1.48, 0.624, 23.531], [1.623, 2.191, 14.635], [0.016, 7.628, 22.135], [7.73, 3.998, 19.818], [5.58, 9.378, 23.943], [8.02, 5.881, 23.882], [1.255, 5.867, 20.013], [7.99, 7.625, 21.927], [6.561, 9.578, 19.829], [6.565, 2.189, 19.851], [5.258, 0.628, 22.128], [7.215, 0.587, 16.319], [5.017, 9.23, 18.558], [2.654, 5.062, 12.034], [1.356, 7.671, 15.972], [8.641, 0.583, 18.018], [7.858, 4.56, 15.483], [0.668, 0.505, 15.632], [6.078, 7.273, 18.804], [10.245, 2.418, 16.462], [3.641, 1.788, 14.275], [4.051, 0.645, 18.386], [5.658, 0.674, 14.653], [0.974, 0.603, 18.087], [8.909, 3.97, 18.276], [3.639, 3.761, 15.393], [4.715, 8.536, 14.488], [3.429, 6.006, 13.925], [10.2, 5.858, 18.324], [2.245, 9.561, 15.453], [1.319, 3.978, 15.951]]}, "structure_after_r2SCAN": {"cell_angstrom": [10.5, 10.5, 29.0], "elements": "O O O O O Si Si O Si Si Si O Si Si O O O Si O Si Si O O Si Si Si O O O O O Si O O O O O O O O Si O O O Si O O O O O O O O Si O O O Si Si O Si Si Si O Si O Si O O O O O Hf O O O Hf O Hf O O O O O O O Hf O O O Hf Hf O O O O Hf O O O O O O Hf Hf O Hf O Hf O O Hf O O Hf Hf O O Hf O Hf O Hf O Hf O Hf O O Hf O Hf O O Hf O O O O O O O Hf Hf Sm Sm O Rb Sm O O Sm O O O O O Rb O Sm O Sm", "tags": "101011000000111100101101001100010011001110100001010111001011010010110110211222221212112212212221212111111112222111222112211211122212121221211211111111111111111111", "positions_angstrom": [[9.999, 7.444, 10.649], [6.463, 9.793, 5.041], [7.451, 0.656, 14.59], [7.145, 3.904, 5.422], [5.845, 4.821, 12.078], [9.358, 0.783, 8.82], [5.062, 9.721, 5.879], [4.737, 3.018, 5.965], [2.286, 0.317, 5.959], [1.471, 7.931, 7.228], [6.609, 5.971, 8.314], [3.157, 4.156, 7.695], [5.288, 3.257, 12.15], [9.678, 5.92, 11.226], [1.224, 8.137, 8.793], [5.082, 2.541, 10.72], [5.326, 6.929, 7.94], [5.747, 4.28, 6.157], [6.137, 7.538, 11.832], [3.699, 2.698, 7.155], [0.374, 8.683, 10.036], [6.308, 10.174, 12.252], [3.79, 0.089, 5.323], [6.326, 0.821, 13.422], [8.681, 3.822, 5.99], [6.807, 9.943, 8.308], [9.934, 9.969, 9.613], [4.144, 8.997, 11.264], [4.597, 8.189, 5.769], [6.177, 4.528, 7.708], [0.676, 4.201, 8.334], [3.832, 2.027, 9.833], [8.748, 3.639, 7.61], [8.982, 10.395, 5.102], [0.282, 5.402, 12.257], [6.751, 5.907, 9.883], [1.889, 9.407, 6.67], [8.011, 6.479, 7.593], [9.754, 2.205, 9.53], [7.718, 0.712, 8.787], [2.172, 4.371, 8.963], [4.516, 2.015, 8.374], [6.447, 2.359, 12.872], [9.978, 0.842, 7.318], [9.97, 1.032, 5.702], [5.452, 10.163, 7.418], [8.366, 7.775, 5.279], [2.572, 3.082, 9.978], [2.732, 6.909, 6.975], [1.485, 9.211, 11.096], [0.962, 0.732, 5.095], [-0.272, 4.352, 18.016], [3.21, 0.572, 10.097], [3.163, 5.495, 15.212], [9.45, 2.54, 5.343], [2.49, 1.681, 6.832], [8.238, 6.012, 12.032], [7.912, 9.303, 5.62], [5.761, 9.009, 11.208], [6.386, 9.197, 9.715], [9.066, 6.73, 6.334], [6.731, 6.062, 11.468], [4.341, 6.862, 6.63], [4.889, 5.607, 5.725], [2.868, 10.046, 11.312], [9.337, 5.275, 5.652], [9.737, 3.721, 8.9], [2.824, 0.291, 12.693], [0.046, 7.358, 6.664], [2.39, 5.602, 9.936], [9.37, 4.825, 10.032], [7.828, 9.237, 7.254], [7.935, 9.712, 22.267], [-0.894, 6.22, 15.909], [-0.06, 9.751, 19.85], [-1.452, 0.962, 21.988], [5.267, 7.961, 23.358], [4.116, 2.712, 23.797], [2.676, 2.71, 22.278], [1.307, 9.703, 23.74], [7.722, 9.771, 20.127], [-1.137, 6.212, 23.803], [2.462, 2.763, 20.138], [4.116, 6.215, 23.797], [2.256, 8.113, 17.944], [7.738, 2.648, 20.098], [5.268, 4.462, 23.363], [1.306, 6.206, 23.751], [2.448, 9.636, 20.145], [-1.451, 4.46, 21.991], [7.933, 2.712, 22.27], [1.002, 7.932, 19.688], [1.27, 0.96, 21.792], [3.796, 4.46, 21.981], [1.307, 2.702, 23.756], [2.423, 6.231, 19.977], [7.934, 6.212, 22.266], [4.841, 2.258, 16.831], [-1.136, 2.709, 23.807], [2.284, 4.35, 18.032], [4.817, 9.868, 16.808], [-0.276, 8.043, 18.086], [4.433, 5.846, 16.181], [3.66, 2.875, 18.406], [0.997, 4.48, 19.668], [9.196, 9.519, 16.282], [3.381, 6.207, 17.954], [3.797, 7.958, 21.972], [2.679, 6.208, 22.277], [1.273, 7.948, 21.792], [6.555, 2.716, 23.735], [6.35, 8.107, 19.64], [3.867, 3.254, 12.876], [-0.063, 2.686, 19.857], [0.016, 7.957, 23.376], [0.014, 4.457, 23.383], [6.524, 4.462, 21.778], [1.993, 6.277, 16.119], [9.017, 2.741, 18.241], [6.523, 0.966, 21.778], [5.264, 0.962, 23.361], [7.201, 6.209, 20.012], [9.007, 9.69, 18.241], [6.555, 9.712, 23.728], [1.057, 0.971, 19.628], [7.52, 8.194, 18.1], [6.489, 0.956, 19.741], [1.271, 4.45, 21.799], [-1.135, 9.71, 23.804], [2.68, 9.708, 22.269], [4.675, 4.784, 18.751], [0.016, 0.958, 23.379], [0.622, 2.506, 14.315], [-1.448, 7.962, 21.982], [6.367, 4.314, 19.644], [4.116, 9.712, 23.79], [6.556, 6.216, 23.73], [-0.138, 6.197, 19.868], [6.526, 7.96, 21.775], [5.183, 9.944, 19.637], [5.197, 2.482, 19.652], [3.794, 0.962, 21.976], [5.968, 0.794, 16.254], [3.62, 9.571, 18.41], [2.405, 4.899, 12.046], [0.525, 8.181, 15.974], [7.377, 0.89, 17.872], [6.897, 4.621, 15.152], [-0.695, 0.937, 15.21], [4.663, 7.63, 18.694], [9.091, 2.811, 16.244], [2.656, 1.636, 14.421], [2.666, 0.969, 18.245], [5.014, 0.76, 14.389], [-0.352, 0.977, 18.007], [7.505, 4.235, 18.053], [2.673, 3.956, 15.231], [4.103, 8.599, 14.269], [3.202, 6.12, 13.73], [8.834, 6.223, 18.033], [1.32, 10.25, 15.272], [0.36, 4.337, 15.74]]}, "notes_on_the_results": {"known_limit": "Where our DFT code holds a lanthanide's 4f shell in the core, it uses pslibrary's PAW files with an added f projector. That projector was set by agreement with VASP, so a repeat in VASP isn't wholly independent. "}, "run_times": ["melt and quench of 2 cells with the learned potential PET-MAD, 64 runs (162 atoms): 2,104 to 6,999 s each on 4 vCPUs (AMD EPYC, Intel Xeon).", "r²SCAN relaxation in our DFT code, 127 runs (162 atoms): 196 to 1,359 s each on 16 vCPUs (AMD EPYC, Intel Xeon).", "HSE06 single point in our DFT code, 4 runs (162 atoms): 490 to 1,117 s each on 16 vCPUs (AMD EPYC, Intel Xeon)."]}